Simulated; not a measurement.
{"material": "amorphous Zn₀.₇Al₀.₃O₁.₁₅ on GaN", "family": "amorphous insulators on GaN and silicon carbide", "design": {"channel": "GaN", "host": "Zn", "guest": "Al", "share": 0.3, "nitrogen": 0}, "what": "one cell of amorphous Zn₀.₇Al₀.₃O₁.₁₅", "formula": "Al18Zn42O69", "method": "Quenched from the melt with the learned potential PET-MAD, which also gave the vibrations, and relaxed with its cell in r²SCAN (our DFT code). The gap with vibrations is from one snapshot, so its difference from the gap at rest is noisy. A gap is at Γ. It passes over one filled level for every 20 anions, and up to as many empty ones that are spread over fewer than ten atoms. The optical permittivity is from r²SCAN in VASP.", "check_against_measurements": {"summary": "Barriers for holes were compared with 18 photoemission values from three groups, mostly of simple oxides on GaN. A change of insulator within one group's values was 0.63 eV off, against 1.03 eV for predicting no change, but among the metal oxides alone it was hardly better than predicting no change. Barriers for electrons failed the same check (1.6 eV off, no better than no change), and oxynitrides, the interface's own dipole and the other properties are unchecked.", "properties": {"barrier for holes": {"bar": "missed, with an error in a change of 0.63 eV, where 0.5 was allowed and predicting no change gives 1.03", "least_change_taken_as_resolved": "0.65 eV"}}, "failed": {"barrier for electrons": "an error in a change of 1.63 eV, against a bar of 0.50 and 1.60 for predicting no change"}}, "known_limit": "Against 12 measured cases on GaN and SiC, ten of this method's conduction edges were within about 0.8 eV, as often high as low. MgO's was about 3 eV too low, and that of an oxide of Al and Ti 1.5 eV too high. So a change in the barrier for electrons between insulators was no better than predicting none.", "caveats": ["By our own rule, a cell is partly crystallised if its cations' strongest Bragg peak is over half a perfect crystal's. Glassy ones have 0.15 to 0.4 of it, and some lie between.", "The hybrid's gaps of these glasses can miss those of real films by about 2 eV either way. Silica's is 9.9 eV against a measured 8.9 (Afanas'ev and Stesmans, 2000), and MgO's barriers on GaN are 2.3 eV for holes and 0.1 for electrons, against a measured 1.2 and 2.8 (Supardan and colleagues, 2019)."], "quench_ps": 15.3, "partly_crystallised": false, "density_g_cm3": 4.475, "optical_permittivity_zz": 3.387, "gap_ev": {"r2scan": 2.17, "hse06": 3.403, "dielectric_dependent_pbe0": 4.581, "dielectric_dependent_pbe0_with_vibrations": 4.272}, "cations": {"Al": {"anions_around": 4.167, "median_bond_angstrom": 1.775}, "Zn": {"anions_around": 3.857, "median_bond_angstrom": 1.967}}, "largest_force_left_ev_angstrom": 0.05, "structure_from_learned_potential": {"lattice_angstrom": [[11.738, 0.0, 0.0], [0.0, 11.738, 0.0], [0.0, 0.0, 11.738]], "sites_fractional": [["O", 0.3585, 0.9729, 0.1108], ["Zn", 0.0709, 0.2855, 0.9846], ["Zn", 0.7184, 0.6161, 0.4183], ["O", 0.4856, 0.702, 0.1348], ["O", 0.4639, 0.97, 0.719], ["Al", 0.4082, 0.4367, 0.1531], ["Zn", 0.876, 0.4726, 0.1013], ["Al", 0.5883, 0.729, 0.892], ["O", 0.9536, 0.1689, 0.0113], ["O", 0.5617, 0.4759, 0.1467], ["Zn", 0.7424, 0.8623, 0.7997], ["Al", 0.0228, 0.5945, 0.4493], ["Zn", 0.0927, 0.4682, 0.2192], ["O", 0.4986, 0.8216, 0.5304], ["O", 0.5356, 0.5902, 0.9006], ["O", 0.2838, 0.4858, 0.5201], ["O", 0.1552, 0.8705, 0.2371], ["Zn", 0.0626, 0.0636, 0.0684], ["Zn", 0.8154, 0.1458, 0.412], ["O", 0.9884, 0.5977, 0.1473], ["Al", 0.8989, 0.7899, 0.4681], ["O", 0.8872, 0.9497, 0.8117], ["O", 0.336, 0.0224, 0.556], ["O", 0.1391, 0.3167, 0.2983], ["O", 0.7779, 0.3528, 0.6726], ["Zn", 0.5211, 0.2292, 0.0434], ["Zn", 0.9499, 0.8607, 0.9525], ["O", 0.1162, 0.8284, 0.7356], ["Zn", 0.6179, 0.3827, 0.5818], ["Zn", 0.6973, 0.2847, 0.8095], ["O", 0.7309, 0.6818, 0.17], ["O", 0.6626, 0.1977, 0.1167], ["O", 0.5992, 0.5221, 0.6709], ["Zn", 0.5501, 0.1899, 0.4102], ["Zn", 0.0753, 0.3364, 0.4596], ["O", 0.4951, 0.8332, 0.9377], ["Zn", 0.3049, 0.0987, 0.9868], ["O", 0.1571, 0.0464, 0.708], ["O", 0.9154, 0.902, 0.5734], ["Al", 0.873, 0.2385, 0.6679], ["Zn", 0.3442, 0.3336, 0.5377], ["O", 0.1263, 0.9718, 0.4476], ["Zn", 0.3699, 0.6485, 0.032], ["Zn", 0.2557, 0.2444, 0.2083], ["O", 0.1886, 0.1755, 0.0656], ["O", 0.4095, 0.9087, 0.3454], ["O", 0.1385, 0.5652, 0.7449], ["Zn", 0.28, 0.4244, 0.8956], ["Zn", 0.6556, 0.8784, 0.5397], ["Zn", 0.7342, 0.8265, 0.0911], ["O", 0.9756, 0.7038, 0.9161], ["Al", 0.4583, 0.2631, 0.8036], ["Zn", 0.8849, 0.6928, 0.2358], ["Al", 0.4466, 0.9556, 0.4834], ["O", 0.3927, 0.6518, 0.7208], ["Al", 0.8505, 0.0046, 0.6613], ["O", 0.1002, 0.9385, 0.9661], ["O", 0.8607, 0.1264, 0.5684], ["Zn", 0.4894, 0.8625, 0.1029], ["O", 0.7843, 0.4879, 0.9684], ["O", 0.1269, 0.5603, 0.3491], ["O", 0.4037, 0.4111, 0.782], ["O", 0.4949, 0.3128, 0.4973], ["Zn", 0.2182, 0.1065, 0.4838], ["O", 0.5765, 0.6389, 0.346], ["Zn", 0.5831, 0.0796, 0.6576], ["O", 0.6274, 0.946, 0.1267], ["Al", 0.4842, 0.5393, 0.764], ["Al", 0.1357, 0.0016, 0.3027], ["O", 0.1537, 0.3354, 0.8541], ["Zn", 0.0824, 0.905, 0.5933], ["Al", 0.5955, 0.6216, 0.1992], ["O", 0.2283, 0.723, 0.0186], ["O", 0.7311, 0.7604, 0.9341], ["Zn", 0.8586, 0.4851, 0.6154], ["O", 0.3416, 0.4909, 0.2701], ["O", 0.8088, 0.1594, 0.7789], ["O", 0.1976, 0.2548, 0.5397], ["O", 0.3394, 0.4884, 0.0286], ["O", 0.0113, 0.284, 0.6831], ["O", 0.5141, 0.1022, 0.2693], ["O", 0.7062, 0.9656, 0.6726], ["O", 0.617, 0.758, 0.7461], ["O", 0.8632, 0.6177, 0.7197], ["O", 0.5731, 0.0389, 0.4933], ["Zn", 0.0318, 0.6893, 0.7566], ["Zn", 0.9962, 0.2485, 0.2345], ["O", 0.7894, 0.4376, 0.24], ["Zn", 0.1664, 0.2193, 0.7151], ["Zn", 0.6681, 0.3367, 0.1971], ["Zn", 0.2246, 0.8675, 0.0873], ["O", 0.0505, 0.7378, 0.4934], ["O", 0.0129, 0.0644, 0.2379], ["O", 0.2955, 0.9849, 0.8566], ["Zn", 0.6229, 0.4705, 0.9799], ["Zn", 0.1746, 0.788, 0.3806], ["O", 0.0085, 0.4755, 0.5384], ["O", 0.8808, 0.9104, 0.0948], ["O", 0.7533, 0.7496, 0.5208], ["O", 0.3382, 0.1952, 0.7317], ["O", 0.572, 0.2295, 0.7099], ["Zn", 0.455, 0.7399, 0.3848], ["O", 0.889, 0.636, 0.3946], ["Zn", 0.46, 0.7978, 0.6895], ["Zn", 0.4694, 0.9807, 0.884], ["Al", 0.1554, 0.9416, 0.8235], ["Al", 0.3881, 0.0222, 0.2521], ["O", 0.9219, 0.2863, 0.3852], ["O", 0.3023, 0.6955, 0.4128], ["Zn", 0.0703, 0.4274, 0.7191], ["O", 0.4517, 0.1445, 0.9204], ["Al", 0.3249, 0.0461, 0.7082], ["O", 0.7487, 0.4656, 0.4828], ["Al", 0.2757, 0.5507, 0.3852], ["Al", 0.8909, 0.9642, 0.2347], ["Zn", 0.2668, 0.5833, 0.6473], ["Al", 0.6484, 0.0739, 0.2013], ["O", 0.5748, 0.3283, 0.9111], ["O", 0.0088, 0.3679, 0.115], ["O", 0.7772, 0.0512, 0.2813], ["O", 0.4026, 0.288, 0.1454], ["O", 0.6956, 0.2619, 0.3642], ["Al", 0.7974, 0.3744, 0.3746], ["O", 0.8996, 0.8468, 0.3256], ["Zn", 0.8789, 0.0909, 0.903], ["O", 0.2599, 0.0926, 0.2983], ["Zn", 0.8345, 0.6182, 0.8903], ["Zn", 0.7063, 0.648, 0.6578], ["Zn", 0.0829, 0.664, 0.0363]]}, "structure_after_r2scan": {"lattice_angstrom": [[11.805, -0.119, 0.164], [-0.119, 11.719, -0.111], [0.164, -0.111, 11.634]], "sites_fractional": [["O", 0.3607, 0.9749, 0.1088], ["Zn", 0.0717, 0.2798, 0.9871], ["Zn", 0.7183, 0.6108, 0.4145], ["O", 0.4875, 0.7012, 0.1382], ["O", 0.4652, 0.9711, 0.7164], ["Al", 0.4106, 0.4329, 0.1571], ["Zn", 0.8763, 0.4701, 0.0974], ["Al", 0.5855, 0.7315, 0.8918], ["O", 0.9558, 0.1624, 0.0188], ["O", 0.5628, 0.475, 0.1466], ["Zn", 0.7409, 0.8642, 0.7982], ["Al", 0.0229, 0.5939, 0.4432], ["Zn", 0.0895, 0.4682, 0.2152], ["O", 0.4997, 0.8232, 0.5259], ["O", 0.5303, 0.5927, 0.9033], ["O", 0.2748, 0.4895, 0.5248], ["O", 0.1558, 0.8702, 0.2331], ["Zn", 0.0642, 0.0585, 0.0686], ["Zn", 0.812, 0.1466, 0.4187], ["O", 0.9908, 0.5965, 0.1406], ["Al", 0.8984, 0.7862, 0.4614], ["O", 0.8856, 0.9547, 0.8085], ["O", 0.3401, 0.0242, 0.5536], ["O", 0.1369, 0.319, 0.2974], ["O", 0.7815, 0.3547, 0.6737], ["Zn", 0.5252, 0.2248, 0.0431], ["Zn", 0.9463, 0.8634, 0.9484], ["O", 0.1157, 0.8258, 0.7304], ["Zn", 0.6197, 0.3799, 0.5856], ["Zn", 0.696, 0.2939, 0.8142], ["O", 0.7321, 0.6802, 0.1656], ["O", 0.6642, 0.197, 0.1163], ["O", 0.5995, 0.5222, 0.6737], ["Zn", 0.5468, 0.1927, 0.4146], ["Zn", 0.0773, 0.3363, 0.4623], ["O", 0.493, 0.834, 0.9406], ["Zn", 0.3071, 0.1019, 0.9855], ["O", 0.1611, 0.0469, 0.7097], ["O", 0.9168, 0.8963, 0.5696], ["Al", 0.8726, 0.2396, 0.6766], ["Zn", 0.3424, 0.3417, 0.5376], ["O", 0.124, 0.9762, 0.4491], ["Zn", 0.3729, 0.6465, 0.0335], ["Zn", 0.2553, 0.2441, 0.2107], ["O", 0.1885, 0.174, 0.0654], ["O", 0.4111, 0.9097, 0.3409], ["O", 0.1294, 0.5677, 0.7519], ["Zn", 0.2835, 0.4186, 0.904], ["Zn", 0.657, 0.8769, 0.5367], ["Zn", 0.7322, 0.8272, 0.0929], ["O", 0.9714, 0.7057, 0.9165], ["Al", 0.4602, 0.2644, 0.8028], ["Zn", 0.8851, 0.691, 0.229], ["Al", 0.4509, 0.9566, 0.4796], ["O", 0.3922, 0.6517, 0.7224], ["Al", 0.8539, 0.999, 0.657], ["O", 0.1001, 0.9332, 0.964], ["O", 0.8621, 0.1258, 0.5748], ["Zn", 0.4894, 0.863, 0.1082], ["O", 0.7829, 0.4841, 0.9658], ["O", 0.1311, 0.5641, 0.342], ["O", 0.4037, 0.4109, 0.7843], ["O", 0.4924, 0.3181, 0.4996], ["Zn", 0.2209, 0.1063, 0.4878], ["O", 0.5784, 0.638, 0.3468], ["Zn", 0.5884, 0.0807, 0.6575], ["O", 0.6279, 0.9465, 0.1306], ["Al", 0.4815, 0.5408, 0.7645], ["Al", 0.1342, 0.0006, 0.3036], ["O", 0.1555, 0.3356, 0.8572], ["Zn", 0.084, 0.895, 0.5863], ["Al", 0.5961, 0.6214, 0.1989], ["O", 0.2337, 0.7201, 0.0154], ["O", 0.7278, 0.7617, 0.9317], ["Zn", 0.8609, 0.4864, 0.6142], ["O", 0.3519, 0.4833, 0.2821], ["O", 0.8039, 0.1721, 0.7943], ["O", 0.1981, 0.2566, 0.5416], ["O", 0.3372, 0.4858, 0.0388], ["O", 0.0121, 0.2832, 0.6896], ["O", 0.5131, 0.1057, 0.2715], ["O", 0.7083, 0.9658, 0.6712], ["O", 0.6143, 0.7596, 0.7448], ["O", 0.8601, 0.6232, 0.7179], ["O", 0.5789, 0.0393, 0.491], ["Zn", 0.0221, 0.6904, 0.7514], ["Zn", 0.996, 0.2456, 0.2358], ["O", 0.7895, 0.4373, 0.2409], ["Zn", 0.1685, 0.2189, 0.7165], ["Zn", 0.6673, 0.338, 0.1972], ["Zn", 0.2285, 0.8681, 0.0802], ["O", 0.0505, 0.7389, 0.4853], ["O", 0.0139, 0.0618, 0.2397], ["O", 0.2955, 0.9822, 0.8552], ["Zn", 0.6204, 0.4755, 0.9786], ["Zn", 0.1776, 0.7791, 0.3657], ["O", 0.0085, 0.4774, 0.5339], ["O", 0.8771, 0.9148, 0.0922], ["O", 0.7524, 0.7475, 0.5169], ["O", 0.34, 0.1955, 0.7351], ["O", 0.5759, 0.2336, 0.7065], ["Zn", 0.4565, 0.7384, 0.381], ["O", 0.8911, 0.6337, 0.389], ["Zn", 0.4607, 0.7979, 0.687], ["Zn", 0.4665, 0.9777, 0.8835], ["Al", 0.1563, 0.94, 0.8199], ["Al", 0.3872, 0.0249, 0.252], ["O", 0.9199, 0.2858, 0.3871], ["O", 0.3032, 0.6964, 0.4105], ["Zn", 0.0695, 0.4251, 0.7321], ["O", 0.4546, 0.1428, 0.9176], ["Al", 0.3279, 0.0468, 0.7076], ["O", 0.7487, 0.4658, 0.4848], ["Al", 0.2752, 0.5501, 0.3878], ["Al", 0.8889, 0.9654, 0.2347], ["Zn", 0.2607, 0.5869, 0.6565], ["Al", 0.6495, 0.076, 0.2054], ["O", 0.5687, 0.3317, 0.9131], ["O", 0.0056, 0.3659, 0.1161], ["O", 0.7765, 0.0521, 0.2838], ["O", 0.4031, 0.2843, 0.1443], ["O", 0.6952, 0.2601, 0.3671], ["Al", 0.798, 0.3728, 0.375], ["O", 0.8968, 0.8454, 0.3204], ["Zn", 0.8735, 0.0947, 0.9081], ["O", 0.259, 0.093, 0.2983], ["Zn", 0.8305, 0.6192, 0.8915], ["Zn", 0.7057, 0.6494, 0.6547], ["Zn", 0.085, 0.6649, 0.0252]]}, "run_times": ["r²SCAN and HSE06 on the channel's crystal in our DFT code (4 atoms): 11 s on 16 vCPUs (Intel Xeon).", "melt, quench and vibrations of the glass with PET-MAD, 6 runs (129 atoms): 1,602 to 2,040 s each on 4 vCPUs (AMD EPYC, Intel Xeon).", "r²SCAN relaxation of the glass in our DFT code, 6 runs (129 atoms): 251 to 1,633 s each on 16 vCPUs (Intel Xeon).", "levels of the glass in our DFT code, once with HSE06 and twice with dielectric-dependent PBE0, 6 runs (129 atoms): 436 to 1,385 s each on 16 vCPUs (Intel Xeon).", "melt and quench of the insulator on the channel with PET-MAD, 10 runs (319 atoms): 819 to 1,285 s each on 16 vCPUs (AMD EPYC, Intel Xeon).", "r²SCAN relaxation of the stack in our DFT code, 10 runs (409 atoms): 409 to 1,229 s each on 16 vCPUs (Intel Xeon)."]}